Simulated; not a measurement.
{"formula": "UCu2P2", "space_group": "P-3m1", "property": "optical response and colour of a metal", "method": {"name": "r²SCAN", "program": "dft", "known_error": "In our tests on 21 metals, its reflectance near 633 nm missed the measured one by 4 percentage points in the median, but by 19 to 28 in copper, TiN and AuAl₂, and in an earlier test by 38 in VN."}, "notes": ["The spectrum is that of independent particles, without local fields or spin–orbit coupling. The free electrons' damping isn't calculated, but taken as 0.1 eV. The transitions between bands are smeared by 0.1 eV, and their lifetimes, which would smooth peaks and dips, are left out.", "A reflectance is a flat surface's at normal incidence, and the colour is that of its mirror reflection in daylight. They and ε are means over polarisations. The film is free-standing and has that mean ε, and the sunlight is AM1.5G. The sphere is far smaller than the wavelength, and a value for a range is a mean over photon energy.", "The lowest plasmon is taken as the first energy at which ε₁ rises through zero with an ε₂ under 2, or under 5 if that zero is sharp. The strongest peak of energy loss can lie far higher. Over 8 eV ε₁ often grazes zero, so the plasmon can be many eV wide, and another zero could have counted. Its energy hasn't been tested against measurement.", "The remaining notes are on the crystal's structure and ground state.", "A partly filled 5f shell has several states in r²SCAN, and a calculation can end in one that is up to 0.1 eV per atom above the lowest, with another gap and another ranking of the magnetic orders. In our tests, r²SCAN's volumes for metals with moments on uranium ran from 4% too small to 7% too large.", "DFT can miss strong correlation in the 5f bands of uranium, so the real states at the Fermi level may be quite different.", "r²SCAN can give a metal moments that are too large, or that the real one lacks, and can choose the wrong order."], "caution": "The crystal's structure or ground state is in some doubt; see the notes after the results.", "values": {"unscreened_plasma_energy_of_free_electrons_eV": 1.98, "least_unscreened_plasma_energy_over_polarisations_eV": 0.32, "polarisation_of_plasmon_and_onset": "across c", "lowest_plasmon_eV": 17.94, "interband_onset_eV": null, "reflectance_percent": {"450 nm": 46, "550 nm": 44, "633 nm": 45, "650 nm": 45}, "permittivity_at_633_nm": {"ε1": 9.2, "ε2": 17}, "interband_ε2": {"0.5 eV": 22, "0.75 eV": 15, "1 eV": 11, "1.25 eV": 15, "1.5 eV": 20, "2 eV": 17, "3 eV": 12, "5 eV": 10}, "colour_CIELAB": {"L*": 73, "a*": 2, "b*": -1, "C*": 2}, "sunlight_absorbed_by_an_opaque_piece_percent": 54, "daylight_through_a_10_nm_film_percent": 28, "width_of_hyperbolic_range_eV": 0.0, "absorption_of_a_small_sphere_in_water_um2_per_um3": {"400 to 700 nm": 13, "700 to 1350 nm": 3.9}, "mean_interband_ε2_from_800_to_2500_nm": 16}, "structure": {"cell": {"a": 3.893, "c": 6.428}, "sites": [["U", "1a", 0, 0, 0], ["Cu", "2d", "1/3", "2/3", 0.3714], ["P", "2d", "1/3", "2/3", 0.7396]], "relaxed_in": "r²SCAN", "starting_structure": "a calculated one from the Materials Project"}, "ground_state": {"method": "r²SCAN", "program": "dft", "energy_above_hull_meV_per_atom": 0, "magnetic_order": "antiferromagnetic"}, "notes_on_the_results": {"notes": ["The free electrons' plasma energy is 1.98 eV (2.4 across c and 0.3 along c). The plasmon is given for light polarised across c, where the crystal conducts best. That polarisation's ε₁ first rises through zero at 0.40 eV, but with an ε₂ of 28 that is too damped to count as a plasmon. The lowest zero that is sharp, or has little loss, is the plasmon at 17.94 eV.", "Up to 8 eV, the mean ε₂ of the transitions between bands has local peaks of 22 at 0.6 eV, 20 at 1.6 eV and 11 at 5.3 eV. For light polarised across c, the ε₂ of the transitions between bands is already over 1 at 0.3 eV, the lowest energy that is looked at, so no onset is given. A clear window, in which it stays under 1 just above the plasmon, is looked for only where the plasmon lies under 5 eV.", "At 633 nm, depending on the polarisation, it reflects 43% across c and 49% along c, a contrast of 6 points.", "The absorption of a small sphere of it in water has no strong, clear peak between 0.5 and 5 eV, but rises to 35 μm² per μm³ by 5 eV. The sphere's plasmon needs ε₁ near −3.5 and a small ε₂.", "From 0.54 eV to 0.69 eV, ε₁ is negative for one polarisation and positive for another, and that is the widest of several such stretches. But to count as hyperbolic it has to be larger in size than ε₂ in both, and no such range is 0.05 eV wide. Within that stretch it comes nearest at 0.60 eV, where ε is −3.6 + 26i across c and 35 + 12i along c.", "r²SCAN puts the filled d bands of Cu too high, so any transitions from them begin too low, in a true metal by some tenths of an eV. These are the figures of the magnetic order that is given, and can change much with that order. The plasma energy and colour can be far off if the moments are false. Correlation, which makes the electrons of a narrow f band heavier, is left out, so the real plasma energies are probably lower. r²SCAN misplaces the f levels of uranium, so the transitions from or to them are unreliable.", "The remaining notes are on the crystal's structure and ground state.", "The ground state's moments on uranium are the spins alone, without the orbital moments that spin–orbit coupling brings. The real moments on uranium, and their order, may be quite different, and in many such metals they vanish."]}, "run_times": {"this_property": ["r²SCAN single point with independent-particle optics (10 atoms, 676 k-points, 75 empty bands, spin-polarised): 13 min on 16 vCPUs (AMD EPYC)."]}}